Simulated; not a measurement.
{"series": "Crystals of M(C5Me5)2 (C5Me5 is Cc1c(C)c(C)[c-](C)c1C)", "what_changes": "the metal M, or the crystal's form", "about": "These values are gathered from the members' own records, and the series may have further members that aren't given here. A pair of members is compared in the methods that have both. The methods disagree on it if two put it in opposite orders, each by more than any stated margin, and it's otherwise too close to tell if one is within that margin. Signs are counted likewise. A percentage is null where the mean size is within the margin. Agreement between methods doesn't show that they're right.", "quantities": [{"quantity": "the static energy of sublimation, in kJ/mol", "methods_and_checks": ["Plane-wave PAW DFT in VASP 6.6.1, at 520 eV, without spin–orbit coupling. rev-vdW-DF2 relaxed the crystal, with its cell and in its starting symmetry unless a mode at Γ proved clearly unstable, and the free molecule. r²SCAN-D4, r²SCAN+rVV10 and, in all but the dearest crystals, PBE0-D4 are single points on those structures. The compound is taken to stay this crystal and to evaporate whole: melting, other crystal forms, the loss of a ligand and decomposition weren't calculated, so a value doesn't show that it can be sublimed. In a check against measurements, rev-vdW-DF2 met our marks for enthalpies and temperatures, but missed our mark for changes between like compounds. They're mostly halides, carbonyls, cyclopentadienyls and β-diketonates, with no amide or alkoxide. Some vibrations, single points and gases' shapes were redone after its first scores. On 69 measured crystals the enthalpy's mean error was 13% in rev-vdW-DF2, 13% in r²SCAN-D4, 19% in r²SCAN+rVV10 and 11% in PBE0-D4, with biases of +8%, +3%, +17% and +3%. Part of that is the measurements', as two of one compound differ by 13% on average, in the 39 that have several. In rev-vdW-DF2 the change between 92 like pairs was off by 14 kJ/mol (81% of its mean size), with the right sign in 40 of the 53 changes of 10 kJ/mol or more. On 29, the kelvins at which a measured pressure is reached were off by 8%, 12%, 8% and 12%, in that order of methods, and the pressures by a mean 1.0, 1.6, 1.0 and 1.7 powers of ten. For the 16 metal-organics, hypothetical packings included, log10 of the calculated pressure over the measured one averaged +1.2, +1.9, +0.1 and +2.4, and 9 M(acac)3's entropies of sublimation were 12 to 20% too high, which r²SCAN+rVV10's high enthalpies offset. Hypothetical packings were off by 24% in 25 enthalpies and 15% in 6 temperatures, in rev-vdW-DF2. The worst temperature, ZrBr4's, was off by -44%."], "members": [{"member": "Mg(C5Me5)2 in P2_1/c, COD 4349449", "rev-vdW-DF2": 111.6, "r²SCAN-D4": 98.2, "r²SCAN+rVV10": 115.5, "PBE0-D4": 90.8}, {"member": "Fe(C5Me5)2 in Cmce, COD 1556821", "note": "Free Fe(C5Me5)2 has 1 mode under 15 cm⁻¹ in size. Unless it's only a group's turning, such a mode swings too far in the harmonic model, and each may overstate the pressure two to four times.", "rev-vdW-DF2": 114.9, "r²SCAN-D4": 100.4, "r²SCAN+rVV10": 119.5, "PBE0-D4": 96.2}, {"member": "Co(C5Me5)2 in Cmce, COD 2221501", "note": "The crystal has an imaginary mode, of 120i cm⁻¹, so the entropy is less sure. Free Co(C5Me5)2 has 1 mode under 15 cm⁻¹ in size. Unless it's only a group's turning, such a mode swings too far in the harmonic model, and each may overstate the pressure two to four times.", "rev-vdW-DF2": 118.3, "r²SCAN-D4": 103.5, "r²SCAN+rVV10": 122.5, "PBE0-D4": 95.7}, {"member": "Ru(C5Me5)2 in Cmce, hypothetical, packed as its analogue in COD 1556821", "note": "Free Ru(C5Me5)2 has 1 mode under 15 cm⁻¹ in size. Unless it's only a group's turning, such a mode swings too far in the harmonic model, and each may overstate the pressure two to four times.", "rev-vdW-DF2": 109.3, "r²SCAN-D4": 95.1, "r²SCAN+rVV10": 113.5, "PBE0-D4": 89.9}], "agreement": {"margin": 2.0, "all methods": {"on_each_member's_sign": {"agree": 4, "disagree": 0}, "on_each_pair's_order": {"agree": 4, "disagree": 0, "too_close_to_tell": 2}}, "r²SCAN-D4 against rev-vdW-DF2": {"on_each_member's_sign": {"agree": 4, "disagree": 0}, "on_each_pair's_order": {"agree": 6, "disagree": 0}, "mean_difference": -14.2, "mean_absolute_difference_as_percent_of_the_mean_size": 12.5, "mean_absolute_difference_in_changes_between_members_as_percent_of_their_mean_size": 14.9}, "r²SCAN+rVV10 against rev-vdW-DF2": {"on_each_member's_sign": {"agree": 4, "disagree": 0}, "on_each_pair's_order": {"agree": 5, "disagree": 0, "too_close_to_tell": 1}, "mean_difference": 4.23, "mean_absolute_difference_as_percent_of_the_mean_size": 3.7, "mean_absolute_difference_in_changes_between_members_as_percent_of_their_mean_size": 6.9}, "PBE0-D4 against rev-vdW-DF2": {"on_each_member's_sign": {"agree": 4, "disagree": 0}, "on_each_pair's_order": {"agree": 4, "disagree": 0, "too_close_to_tell": 2}, "mean_difference": -20.4, "mean_absolute_difference_as_percent_of_the_mean_size": 17.9, "mean_absolute_difference_in_changes_between_members_as_percent_of_their_mean_size": 43.2}}}, {"quantity": "the temperature at which the crystal's vapour pressure is 133 Pa, in K", "methods_and_checks": ["Plane-wave PAW DFT in VASP 6.6.1, at 520 eV, without spin–orbit coupling. rev-vdW-DF2 relaxed the crystal, with its cell and in its starting symmetry unless a mode at Γ proved clearly unstable, and the free molecule. r²SCAN-D4, r²SCAN+rVV10 and, in all but the dearest crystals, PBE0-D4 are single points on those structures. The compound is taken to stay this crystal and to evaporate whole: melting, other crystal forms, the loss of a ligand and decomposition weren't calculated, so a value doesn't show that it can be sublimed. Every method shares rev-vdW-DF2's harmonic vibrations. The crystal has no thermal expansion or disorder, which overstates the entropy of sublimation and the pressure. The gas is ideal, with one conformer and any mirror image. Above its melting point the real pressure is the liquid's, which is lower. In a check against measurements, rev-vdW-DF2 met our marks for enthalpies and temperatures, but missed our mark for changes between like compounds. They're mostly halides, carbonyls, cyclopentadienyls and β-diketonates, with no amide or alkoxide. Some vibrations, single points and gases' shapes were redone after its first scores. On 69 measured crystals the enthalpy's mean error was 13% in rev-vdW-DF2, 13% in r²SCAN-D4, 19% in r²SCAN+rVV10 and 11% in PBE0-D4, with biases of +8%, +3%, +17% and +3%. Part of that is the measurements', as two of one compound differ by 13% on average, in the 39 that have several. In rev-vdW-DF2 the change between 92 like pairs was off by 14 kJ/mol (81% of its mean size), with the right sign in 40 of the 53 changes of 10 kJ/mol or more. On 29, the kelvins at which a measured pressure is reached were off by 8%, 12%, 8% and 12%, in that order of methods, and the pressures by a mean 1.0, 1.6, 1.0 and 1.7 powers of ten. For the 16 metal-organics, hypothetical packings included, log10 of the calculated pressure over the measured one averaged +1.2, +1.9, +0.1 and +2.4, and 9 M(acac)3's entropies of sublimation were 12 to 20% too high, which r²SCAN+rVV10's high enthalpies offset. Hypothetical packings were off by 24% in 25 enthalpies and 15% in 6 temperatures, in rev-vdW-DF2. The worst temperature, ZrBr4's, was off by -44%."], "members": [{"member": "Fe(C5Me5)2 in Cmce, COD 1556821", "note": "Free Fe(C5Me5)2 has 1 mode under 15 cm⁻¹ in size. Unless it's only a group's turning, such a mode swings too far in the harmonic model, and each may overstate the pressure two to four times.", "rev-vdW-DF2": 440.0, "r²SCAN-D4": 382.0, "r²SCAN+rVV10": 459.0, "PBE0-D4": 365.0}, {"member": "Co(C5Me5)2 in Cmce, COD 2221501", "note": "The crystal has an imaginary mode, of 120i cm⁻¹, so the entropy is less sure. Free Co(C5Me5)2 has 1 mode under 15 cm⁻¹ in size. Unless it's only a group's turning, such a mode swings too far in the harmonic model, and each may overstate the pressure two to four times.", "rev-vdW-DF2": 420.0, "r²SCAN-D4": 364.0, "r²SCAN+rVV10": 436.0, "PBE0-D4": 335.0}, {"member": "Ru(C5Me5)2 in Cmce, hypothetical, packed as its analogue in COD 1556821", "note": "Free Ru(C5Me5)2 has 1 mode under 15 cm⁻¹ in size. Unless it's only a group's turning, such a mode swings too far in the harmonic model, and each may overstate the pressure two to four times.", "rev-vdW-DF2": 394.0, "r²SCAN-D4": 339.0, "r²SCAN+rVV10": 410.0, "PBE0-D4": 320.0}], "agreement": {"margin": 5.0, "all methods": {"on_each_member's_sign": {"agree": 3, "disagree": 0}, "on_each_pair's_order": {"agree": 3, "disagree": 0}}, "r²SCAN-D4 against rev-vdW-DF2": {"on_each_member's_sign": {"agree": 3, "disagree": 0}, "on_each_pair's_order": {"agree": 3, "disagree": 0}, "mean_difference": -56.3, "mean_absolute_difference_as_percent_of_the_mean_size": 13.5, "mean_absolute_difference_in_changes_between_members_as_percent_of_their_mean_size": 6.5}, "r²SCAN+rVV10 against rev-vdW-DF2": {"on_each_member's_sign": {"agree": 3, "disagree": 0}, "on_each_pair's_order": {"agree": 3, "disagree": 0}, "mean_difference": 17.0, "mean_absolute_difference_as_percent_of_the_mean_size": 4.1, "mean_absolute_difference_in_changes_between_members_as_percent_of_their_mean_size": 6.5}, "PBE0-D4 against rev-vdW-DF2": {"on_each_member's_sign": {"agree": 3, "disagree": 0}, "on_each_pair's_order": {"agree": 3, "disagree": 0}, "mean_difference": -78.0, "mean_absolute_difference_as_percent_of_the_mean_size": 18.7, "mean_absolute_difference_in_changes_between_members_as_percent_of_their_mean_size": 23.9}}}]}